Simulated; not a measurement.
{"formula": "Sr6Pd2PtN", "space_group": "P2_1/c", "property": "orbital make-up of the electronic states", "method": {"name": "r²SCAN, with Löwdin's projections of the states", "program": "our DFT code", "known_error": "In our tests on 61 crystals, our DFT code and VASP agreed within 0.05 eV on a centre and 1 point on a share nine times in ten, but another choice of orbitals often changes a share by 10 to 60% of itself, and typically moves a centre by 0.1 eV, or by 0.3 for an early metal's d and 0.7 for a metal's p."}, "notes": ["Our DFT code projects the states on free atoms' orbitals, made orthogonal by Löwdin's method, and our own script averages over energy, so counts and shares are approximate.", "A shell's centre is the mean energy of the middle 80% of its filled states, over all its element's atoms, and its marks are the means around their 10% and 90% points. Its count includes its share of the bonds, so a formally empty shell has one too.", "What a shell has below the lowest energy that is counted, as in the 2s bands of N, O and F, is left out, so its count can be short.", "Energies are from the Fermi level, and states are counted down to −12 eV. A shell may have gaps between its marks, so its centre is a mean and needn't be a level. Weight in a distant band can pull a mark far out, and the centre too.", "Densities of states are of both spins, and are converged to about 5%, except beside narrow peaks and in dips. Those at the Fermi level are averaged over about 0.1 eV, so beside a steep edge they take in its tail.", "The rest of the states lies in shells that aren't named, such as most elements' outer s, or in no orbital, as between the atoms. Most metals' empty p shells aren't projected on, so their neighbours' counts and shares take in part of that weight.", "The empty d shell of Sr is projected on for the shares, and not for the counts.", "The d shell of Sr is wide enough to take in part of the neighbours' states, so its weight at the Fermi level can be too high.", "These states are calculated without spin–orbit coupling, which would split Pt 5d."], "values": {"filled_shells": {"Pd 4d": {"electrons_per_atom": 9.8, "centre_eV": -2.55, "lower_mark_eV": -2.8, "upper_mark_eV": -2.3}, "Pt 5d": {"electrons_per_atom": 9.6, "centre_eV": -2.77, "lower_mark_eV": -3.0, "upper_mark_eV": -2.3}, "N 2p": {"electrons_per_atom": 4.8, "centre_eV": -1.83, "lower_mark_eV": -2.6, "upper_mark_eV": -1.3}}, "states_at_the_fermi_level_per_eV_per_atom": 0.62, "mean_states_per_eV_per_atom_in_ranges_from_the_fermi_level": {"−1.5 to 0 eV": 0.23, "−0.3 to 0 eV": 0.59, "0 to 0.3 eV": 0.62, "0 to 1.5 eV": 0.59}, "shares_at_the_fermi_level_percent": {"Sr 4d": 57, "N 2p": 7, "Pd 4d": 3, "Pt 5d": 1, "the rest": 32}, "states_at_the_fermi_level_per_eV_per_atom_of_its_element": {"Sr 4d": 0.59, "Pd 4d": 0.085, "Pt 5d": 0.069, "N 2p": 0.4}}, "structure": {"cell": {"a": 7.173, "b": 7.868, "c": 12.569, "beta": 123.58}, "sites": [["Sr", "4e", 0.1407, 0.1684, 0.4414], ["Sr", "4e", 0.2748, 0.7042, 0.4359], ["Sr", "4e", 0.3941, 0.0447, 0.2679], ["Pd", "4e", 0.2084, 0.0955, 0.7446], ["Pt", "2a", 0, 0, 0], ["N", "2d", 0.5, 0, 0.5]], "relaxed_in": "r²SCAN", "starting_structure": "a calculated one from the Alexandria database"}, "ground_state": {"method": "r²SCAN", "program": "our DFT code", "energy_above_hull_meV_per_atom": 87, "magnetic_order": "none"}, "notes_on_the_results": {"notes": ["Within 1.5 eV of the Fermi level the density of states, per eV and atom and averaged over about 0.1 eV, is highest (0.97) at +1.40 eV. Unaveraged, it is under 0.002, as in a gap or a very light band, from about −1.42 to −0.92 eV."]}, "run_times": {"this_property": ["Our DFT code, r²SCAN single point with density of states, 2 runs (20 atoms, 100 k-points, 567-point k-mesh for the density of states): 3.2 to 3.3 min each on 16 vCPUs (Intel Xeon).", "Of these, the runs added for the analysis of the shells (methods run: r²SCAN) used 53 vCPU-minutes.", "Of these, the runs added for the analysis of the Fermi level (methods run: r²SCAN) used 52 vCPU-minutes.", "A calculation may also rest on runs that weren't added for it."]}}